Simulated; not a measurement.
{"formula": "MnAuAl", "space_group": "P4/mmm", "property": "plasma frequency and Fermi velocity", "method": {"name": "r²SCAN", "program": "The DFT code and BoltzTraP2 26.3.1", "known_error": "In our tests on 28 metals, its plasma frequencies missed the measured ones by 13% in the median and were mostly too high, most of all in the magnets Fe and FeSn, at 1.7 and 2.6 times the measured."}, "notes": ["BoltzTraP2 interpolated the bands from 510 irreducible k-points. The sums over the Fermi surface are at 300 K, without spin–orbit coupling. The plasma frequency is Drude's, unscreened. All electrons are taken to have one mean free path λ, which isn't calculated. Correlations that make electrons heavier are left out.", "These are the figures of the magnetic order that is given, and can change much with that order.", "The remaining notes are on the crystal's structure and ground state.", "r²SCAN can give a metal moments that are too large, or that the real one lacks, and can choose the wrong order.", "r²SCAN's large moments on Mn made several metals' volumes over 5% too large in our tests."], "caution": "The crystal's structure or ground state is in some doubt; see the notes after the results.", "structure": {"cell": {"a": 2.98, "c": 10.411}, "sites": [["Mn", "1a", 0, 0, 0], ["Mn", "1d", 0.5, 0.5, 0.5], ["Au", "2g", 0, 0, 0.3184], ["Al", "2h", 0.5, 0.5, 0.1533]], "relaxed_in": "r²SCAN", "starting_structure": "a calculated one from the Open Quantum Materials Database"}, "values": {"plasma_frequency_eV": 5.92, "rms_fermi_velocity_1e5_m_per_s": 7.89, "resistivity_times_mean_free_path_1e-16_ohm_m2": 12.2, "lowest_plasma_frequency_eV": 5.52, "highest_plasma_frequency_eV": 6.11, "resistivity_times_mean_free_path_along_best_axis_1e-16_ohm_m2": 10.8, "resistivity_times_mean_free_path_along_worst_axis_1e-16_ohm_m2": 16.4, "spin_polarisation_of_current_percent": 41}, "ground_state": {"method": "r²SCAN", "program": "dft", "energy_above_hull_meV_per_atom": 99, "magnetic_order": "ferromagnetic", "kind_of_order_is_decided_in_this_method": false}, "notes_on_the_results": {"notes": ["The plasma frequency is 6.11 eV in the ab plane and 5.52 along c, with a root mean square of 5.92.", "The resistivity times λ is 10.8 × 10⁻¹⁶ Ω m² in the ab plane and 16.4 along c, with a harmonic mean of 12.2.", "The mean plasma frequency is 4.96 eV for the majority spin and 3.23 eV for the minority spin, which add in squares. In these sums the two spins have 0.13 and 0.20 states per eV and atom, with root-mean-square velocities of 10.4 and 5.57 × 10⁵ m/s. With one relaxation time, the current's spin polarisation is 41%, in favour of the majority spin.", "The remaining notes are on the crystal's structure and ground state.", "The magnetic order is undecided, since the lowest states are too close to rank with confidence."]}, "run_times": {"this_property": ["r²SCAN single point with band energies, 5 runs (6 atoms, 1,152 k-points, spin-polarised): from 7 s (bands at 225 k-points) to 20 s (bands at 320 k-points) on 16 vCPUs, summing to 68 s.", "BoltzTraP2, band interpolation and Boltzmann transport, 3 runs (6 atoms): from 16 s (8 bands, 225 irreducible k-points) to 20 s (9 bands, 84 irreducible k-points) on 4 vCPUs (Intel Xeon), summing to 55 s.", "Together these used 22 vCPU-minutes."]}}